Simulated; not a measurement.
{"formula": "Fr3ZnBr5", "space_group": "I4/mcm", "property": "orbital make-up of the electronic states", "method": {"name": "r²SCAN+rVV10, with Löwdin's projections of the states", "program": "our DFT code", "known_error": "In our tests on 61 crystals, our DFT code and VASP agreed within 0.05 eV on a centre and 1 point on a share nine times in ten, but another choice of orbitals often changes a share by 10 to 60% of itself, and typically moves a centre by 0.1 eV, or by 0.3 for an early metal's d and 0.7 for a metal's p."}, "notes": ["Our DFT code projects the states on free atoms' orbitals, made orthogonal by Löwdin's method, and our own script averages over energy, so counts and shares are approximate.", "A shell's centre is the mean energy of the middle 80% of its filled states, over all its element's atoms, and its marks are the means around their 10% and 90% points. Its count includes its share of the bonds, so a formally empty shell has one too.", "In our tests against measurement (in arXiv:1505.05245 and arXiv:2007.11150), r²SCAN put the d states of Zn and Cd 1.6 to 3.2 eV too high.", "Energies are from the valence-band top, and states are counted down to −17 eV. A shell may have gaps between its marks, so its centre is a mean and needn't be a level. Weight in a distant band can pull a mark far out, and the centre too.", "The shares of the highest filled and the lowest empty state are means over any states that are degenerate with them. Those within 0.3 eV can differ, since a flatter band nearby can outweigh that state.", "These states are calculated without spin–orbit coupling, which would split Br 4p.", "The remaining notes are on the crystal's structure and ground state.", "Nearly all the compounds of Fr from which the hull is built are copies of like elements' compounds, so a missing competing phase is likelier than usual.", "The gap of a halide in r²SCAN+rVV10 is typically 25 to 35% too narrow, by our tests.", "With spin–orbit coupling a gap in r²SCAN+rVV10 is usually too narrow, so it needn't be nearer the real one than the gap without."], "caution": "Some of these results are doubtful; see the notes after them.", "structure": {"cell": {"a": 9.669, "c": 15.2}, "sites": [["Fr", "4a", 0, 0, 0.25], ["Fr", "8h", 0.1587, 0.6587, 0], ["Zn", "4b", 0, 0.5, 0.25], ["Br", "4c", 0, 0, 0], ["Br", "16l", 0.1434, 0.6434, 0.3416]], "relaxed_in": "r²SCAN+rVV10", "starting_structure": "a guess, made by putting other elements into another crystal's structure, with its cell estimated from like compounds, by learned potentials and a fit to DFT's volumes"}, "values": {"filled_shells": {"Zn 3d": {"electrons_per_atom": 10.0, "centre_eV": -5.55, "lower_mark_eV": -5.8, "upper_mark_eV": -5.0}, "Br 4p": {"electrons_per_atom": 5.7, "centre_eV": -1.13, "lower_mark_eV": -3.0, "upper_mark_eV": -0.2}}, "shares_within_0.3_eV_of_the_valence_band_top_percent": {"Br 4p": 96, "the rest": 4}, "shares_within_0.3_eV_of_the_conduction_band_bottom_percent": {"Br 4p": 10, "the rest": 90}, "shares_of_the_highest_filled_state_percent": {"Br 4p": 95, "the rest": 5}, "shares_of_the_lowest_empty_state_percent": {"Br 4p": 7, "the rest": 93}}, "ground_state": {"method": "r²SCAN+rVV10", "program": "our DFT code", "energy_above_hull_meV_per_atom": 2, "magnetic_order": "none"}, "notes_on_the_results": {"notes": ["The rest of the states lies in shells that aren't named, such as most elements' outer s, or in no orbital, as between the atoms. At the conduction-band bottom it is so large that the named shells are a poor description. Most metals' empty p shells aren't projected on, so their neighbours' counts and shares take in part of that weight."]}, "run_times": {"this_property": ["Our DFT code, r²SCAN+rVV10 single point with density of states (18 atoms, 4×4×4 k-mesh, 8×8×8 k-mesh for the density of states): 98 s on 16 vCPUs (Intel Xeon)."]}}